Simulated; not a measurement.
{"material": "amorphous Mg₀.₅Si₀.₅O₀.₉₁N₀.₃₉ on GaN", "family": "amorphous insulators on GaN and silicon carbide", "design": {"channel": "GaN", "host": "Mg", "guest": "Si", "share": 0.5, "nitrogen": 0.3}, "what": "one periodic stack of amorphous Mg₀.₅Si₀.₅O₀.₉₁N₀.₃₉ and GaN(0001), with two interfaces", "formula": "Ga120Mg30H18N146O60Si30", "method": "Quenched from the melt with the learned potential PET-MAD, and partly relaxed in r²SCAN with the channel's inner planes held. The barriers use this stack's line-up, HSE06 edges for the channel, and dielectric-dependent PBE0 edges for the vibrating glass. The channel is two mirrored halves, whose backs are capped with hydrogen and face each other across a gap.", "check_against_measurements": {"summary": "Barriers for holes were compared with 18 photoemission values from three groups, mostly of simple oxides on GaN. A change of insulator within one group's values was 0.63 eV off, against 1.03 eV for predicting no change, but among the metal oxides alone it was hardly better than predicting no change. Barriers for electrons failed the same check (1.6 eV off, no better than no change), and oxynitrides, the interface's own dipole and the other properties are unchecked.", "properties": {"barrier for holes": {"bar": "missed, with an error in a change of 0.63 eV, where 0.5 was allowed and predicting no change gives 1.03", "least_change_taken_as_resolved": "0.65 eV"}}, "failed": {"barrier for electrons": "an error in a change of 1.63 eV, against a bar of 0.50 and 1.60 for predicting no change"}}, "known_limit": "Against 12 measured cases on GaN and SiC, ten of this method's conduction edges were within about 0.8 eV, as often high as low. MgO's was about 3 eV too low, and that of an oxide of Al and Ti 1.5 eV too high. So a change in the barrier for electrons between insulators was no better than predicting none.", "caveats": ["By our own rule, a cell is partly crystallised if its cations' strongest Bragg peak is over half a perfect crystal's. Glassy ones have 0.15 to 0.4 of it, and some lie between.", "The hybrid's gaps of these glasses can miss those of real films by about 2 eV either way. Silica's is 9.9 eV against a measured 8.9 (Afanas'ev and Stesmans, 2000), and MgO's barriers on GaN are 2.3 eV for holes and 0.1 for electrons, against a measured 1.2 and 2.8 (Supardan and colleagues, 2019)."], "why_null": "On GaN, this method put the conduction edge about 3 eV too low for MgO, and 1.5 eV too high for an oxide of Al and Ti, so it gives no barrier for electrons for insulators like those.", "against_photoemission": "This very pair wasn't compared. In the check's MgO on GaN, the insulator's conduction edge over the channel's valence edge is 2.91 eV below one group's measured value, and the barrier for holes is 1.12 eV above one group's measured value. In the check's SiO₂ on GaN, the barrier for holes is within 0.1 eV of the median of 2 series of measurements (whose values span 1.2 eV). Nitrogen moves the valence edge, and this design may miss by another amount.", "quench_ps": 13.8, "partly_crystallised": false, "strongest_bragg_peak_of_the_cations": 0.2, "barriers_ev": {"electrons": null, "holes": -0.041}, "r2scan_gap_at_one_k_point_ev": 1.146, "largest_force_left_ev_angstrom": 0.285, "structure_from_learned_potential": {"lattice_angstrom": [[9.567, 5.524, 0.0], [-9.567, 5.524, 0.0], [0.0, 0.0, 47.652]], "sites_fractional": [["Ga", 0.0009, 0.4986, 0.5876], ["Ga", 0.1708, 0.8343, 0.5872], ["Ga", 0.0034, 0.0048, 0.59], ["Ga", 0.1665, 0.329, 0.5881], ["Ga", 0.3268, 0.6633, 0.5874], ["Ga", 0.3337, 0.1568, 0.5909], ["Ga", 0.4982, 0.4922, 0.5958], ["Ga", 0.67, 0.8313, 0.5872], ["Ga", 0.5017, 0.9991, 0.5862], ["Ga", 0.6749, 0.3341, 0.585], ["Ga", 0.836, 0.6713, 0.589], ["Ga", 0.8351, 0.166, 0.5884], ["N", 0.1637, 0.6651, 0.5738], ["N", 0.3368, 0.9989, 0.5734], ["N", 0.1722, 0.1638, 0.5755], ["N", 0.3367, 0.4976, 0.5773], ["N", 0.5003, 0.829, 0.5759], ["N", 0.5012, 0.3306, 0.5778], ["N", 0.6626, 0.6589, 0.5771], ["N", 0.8352, 0.0004, 0.5747], ["N", 0.6699, 0.1642, 0.5741], ["N", 0.8373, 0.5064, 0.5748], ["N", 0.0026, 0.8369, 0.576], ["N", 0.0007, 0.3315, 0.5744], ["Ga", 0.1661, 0.6665, 0.5335], ["Ga", 0.3335, 0.0007, 0.5334], ["Ga", 0.1675, 0.1656, 0.5346], ["Ga", 0.3347, 0.4992, 0.5353], ["Ga", 0.5, 0.8325, 0.5341], ["Ga", 0.4986, 0.3333, 0.5355], ["Ga", 0.6651, 0.6639, 0.5352], ["Ga", 0.8343, 0.0006, 0.534], ["Ga", 0.6675, 0.166, 0.5333], ["Ga", 0.8347, 0.502, 0.5337], ["Ga", 0.0004, 0.8343, 0.5346], ["Ga", 0.0002, 0.333, 0.5339], ["N", 0.0, 0.5, 0.5209], ["N", 0.1667, 0.8333, 0.5209], ["N", 0.0, 0.0, 0.5209], ["N", 0.1667, 0.3333, 0.5209], ["N", 0.3333, 0.6667, 0.5209], ["N", 0.3333, 0.1667, 0.5209], ["N", 0.5, 0.5, 0.5209], ["N", 0.6667, 0.8333, 0.5209], ["N", 0.5, 0.0, 0.5209], ["N", 0.6667, 0.3333, 0.5209], ["N", 0.8333, 0.6667, 0.5209], ["N", 0.8333, 0.1667, 0.5209], ["Ga", 0.0, 0.5, 0.4798], ["Ga", 0.1667, 0.8333, 0.4798], ["Ga", 0.0, 0.0, 0.4798], ["Ga", 0.1667, 0.3333, 0.4798], ["Ga", 0.3333, 0.6667, 0.4798], ["Ga", 0.3333, 0.1667, 0.4798], ["Ga", 0.5, 0.5, 0.4798], ["Ga", 0.6667, 0.8333, 0.4798], ["Ga", 0.5, 0.0, 0.4798], ["Ga", 0.6667, 0.3333, 0.4798], ["Ga", 0.8333, 0.6667, 0.4798], ["Ga", 0.8333, 0.1667, 0.4798], ["N", 0.1667, 0.6667, 0.4664], ["N", 0.3333, 1.0, 0.4664], ["N", 0.1667, 0.1667, 0.4664], ["N", 0.3333, 0.5, 0.4664], ["N", 0.5, 0.8333, 0.4664], ["N", 0.5, 0.3333, 0.4664], ["N", 0.6667, 0.6667, 0.4664], ["N", 0.8333, 1.0, 0.4664], ["N", 0.6667, 0.1667, 0.4664], ["N", 0.8333, 0.5, 0.4664], ["N", 0.0, 0.8333, 0.4664], ["N", 1.0, 0.3333, 0.4664], ["Ga", 0.1667, 0.6667, 0.4253], ["Ga", 0.3333, 1.0, 0.4253], ["Ga", 0.1667, 0.1667, 0.4253], ["Ga", 0.3333, 0.5, 0.4253], ["Ga", 0.5, 0.8333, 0.4253], ["Ga", 0.5, 0.3333, 0.4253], ["Ga", 0.6667, 0.6667, 0.4253], ["Ga", 0.8333, 1.0, 0.4253], ["Ga", 0.6667, 0.1667, 0.4253], ["Ga", 0.8333, 0.5, 0.4253], ["Ga", 0.0, 0.8333, 0.4253], ["Ga", 1.0, 0.3333, 0.4253], ["N", 0.0, 0.5, 0.4119], ["N", 0.1667, 0.8333, 0.4119], ["N", 0.0, 0.0, 0.4119], ["N", 0.1667, 0.3333, 0.4119], ["N", 0.3333, 0.6667, 0.4119], ["N", 0.3333, 0.1667, 0.4119], ["N", 0.5, 0.5, 0.4119], ["N", 0.6667, 0.8333, 0.4119], ["N", 0.5, 0.0, 0.4119], ["N", 0.6667, 0.3333, 0.4119], ["N", 0.8333, 0.6667, 0.4119], ["N", 0.8333, 0.1667, 0.4119], ["Ga", 0.0, 0.5, 0.3708], ["Ga", 0.1667, 0.8333, 0.3708], ["Ga", 0.0, 0.0, 0.3708], ["Ga", 0.1667, 0.3333, 0.3708], ["Ga", 0.3333, 0.6667, 0.3708], ["Ga", 0.3333, 0.1667, 0.3708], ["Ga", 0.5, 0.5, 0.3708], ["Ga", 0.6667, 0.8333, 0.3708], ["Ga", 0.5, 0.0, 0.3708], ["Ga", 0.6667, 0.3333, 0.3708], ["Ga", 0.8333, 0.6667, 0.3708], ["Ga", 0.8333, 0.1667, 0.3708], ["N", 0.1667, 0.6667, 0.3574], ["N", 0.3333, 1.0, 0.3574], ["N", 0.1667, 0.1667, 0.3574], ["N", 0.3333, 0.5, 0.3574], ["N", 0.5, 0.8333, 0.3574], ["N", 0.5, 0.3333, 0.3574], ["N", 0.6667, 0.6667, 0.3574], ["N", 0.8333, 1.0, 0.3574], ["N", 0.6667, 0.1667, 0.3574], ["N", 0.8333, 0.5, 0.3574], ["N", 0.0, 0.8333, 0.3574], ["N", 1.0, 0.3333, 0.3574], ["H", 0.3333, 1.0, 0.336], ["H", 0.1667, 0.1667, 0.336], ["H", 0.3333, 0.5, 0.336], ["H", 0.5, 0.8333, 0.336], ["H", 0.6667, 0.6667, 0.336], ["H", 0.6667, 0.1667, 0.336], ["H", 0.8333, 0.5, 0.336], ["H", 0.0, 0.8333, 0.336], ["H", 1.0, 0.3333, 0.336], ["Ga", 0.0009, 0.5014, 0.9962], ["Ga", 0.171, 0.8377, 0.0032], ["Ga", 0.0064, 0.0052, 0.001], ["Ga", 0.1655, 0.3373, 0.9964], ["Ga", 0.3326, 0.6673, 0.0084], ["Ga", 0.3438, 0.1781, 0.9989], ["Ga", 0.495, 0.5059, 0.0013], ["Ga", 0.6671, 0.8332, 0.9992], ["Ga", 0.504, 0.0022, 0.0003], ["Ga", 0.6695, 0.3358, 0.0079], ["Ga", 0.8349, 0.6706, 0.0015], ["Ga", 0.8344, 0.1688, 0.0003], ["N", 0.1645, 0.6669, 0.0139], ["N", 0.3397, 0.0081, 0.0128], ["N", 0.1747, 0.174, 0.0121], ["N", 0.3251, 0.4989, 0.0158], ["N", 0.5017, 0.8356, 0.014], ["N", 0.5046, 0.34, 0.0146], ["N", 0.6681, 0.6687, 0.0135], ["N", 0.8351, 0.9998, 0.0127], ["N", 0.6664, 0.167, 0.0149], ["N", 0.8371, 0.505, 0.013], ["N", 0.0006, 0.8352, 0.0146], ["N", 0.9998, 0.3362, 0.0135], ["Ga", 0.1641, 0.6654, 0.0555], ["Ga", 0.335, 0.0023, 0.0545], ["Ga", 0.1681, 0.1689, 0.0538], ["Ga", 0.3312, 0.4974, 0.056], ["Ga", 0.5021, 0.835, 0.0556], ["Ga", 0.4987, 0.3336, 0.0556], ["Ga", 0.6668, 0.667, 0.0546], ["Ga", 0.8339, 0.0002, 0.0542], ["Ga", 0.6673, 0.1654, 0.0558], ["Ga", 0.8364, 0.5024, 0.0551], ["Ga", 0.9997, 0.8341, 0.0553], ["Ga", 0.001, 0.3342, 0.0537], ["N", 0.0, 0.5, 0.0679], ["N", 0.1667, 0.8333, 0.0679], ["N", 0.0, 0.0, 0.0679], ["N", 0.1667, 0.3333, 0.0679], ["N", 0.3333, 0.6667, 0.0679], ["N", 0.3333, 0.1667, 0.0679], ["N", 0.5, 0.5, 0.0679], ["N", 0.6667, 0.8333, 0.0679], ["N", 0.5, 0.0, 0.0679], ["N", 0.6667, 0.3333, 0.0679], ["N", 0.8333, 0.6667, 0.0679], ["N", 0.8333, 0.1667, 0.0679], ["Ga", 0.0, 0.5, 0.109], ["Ga", 0.1667, 0.8333, 0.109], ["Ga", 0.0, 0.0, 0.109], ["Ga", 0.1667, 0.3333, 0.109], ["Ga", 0.3333, 0.6667, 0.109], ["Ga", 0.3333, 0.1667, 0.109], ["Ga", 0.5, 0.5, 0.109], ["Ga", 0.6667, 0.8333, 0.109], ["Ga", 0.5, 0.0, 0.109], ["Ga", 0.6667, 0.3333, 0.109], ["Ga", 0.8333, 0.6667, 0.109], ["Ga", 0.8333, 0.1667, 0.109], ["N", 0.1667, 0.6667, 0.1224], ["N", 0.3333, 1.0, 0.1224], ["N", 0.1667, 0.1667, 0.1224], ["N", 0.3333, 0.5, 0.1224], ["N", 0.5, 0.8333, 0.1224], ["N", 0.5, 0.3333, 0.1224], ["N", 0.6667, 0.6667, 0.1224], ["N", 0.8333, 1.0, 0.1224], ["N", 0.6667, 0.1667, 0.1224], ["N", 0.8333, 0.5, 0.1224], ["N", 0.0, 0.8333, 0.1224], ["N", 1.0, 0.3333, 0.1224], ["Ga", 0.1667, 0.6667, 0.1635], ["Ga", 0.3333, 1.0, 0.1635], ["Ga", 0.1667, 0.1667, 0.1635], ["Ga", 0.3333, 0.5, 0.1635], ["Ga", 0.5, 0.8333, 0.1635], ["Ga", 0.5, 0.3333, 0.1635], ["Ga", 0.6667, 0.6667, 0.1635], ["Ga", 0.8333, 1.0, 0.1635], ["Ga", 0.6667, 0.1667, 0.1635], ["Ga", 0.8333, 0.5, 0.1635], ["Ga", 0.0, 0.8333, 0.1635], ["Ga", 1.0, 0.3333, 0.1635], ["N", 0.0, 0.5, 0.1769], ["N", 0.1667, 0.8333, 0.1769], ["N", 0.0, 0.0, 0.1769], ["N", 0.1667, 0.3333, 0.1769], ["N", 0.3333, 0.6667, 0.1769], ["N", 0.3333, 0.1667, 0.1769], ["N", 0.5, 0.5, 0.1769], ["N", 0.6667, 0.8333, 0.1769], ["N", 0.5, 0.0, 0.1769], ["N", 0.6667, 0.3333, 0.1769], ["N", 0.8333, 0.6667, 0.1769], ["N", 0.8333, 0.1667, 0.1769], ["Ga", 0.0, 0.5, 0.218], ["Ga", 0.1667, 0.8333, 0.218], ["Ga", 0.0, 0.0, 0.218], ["Ga", 0.1667, 0.3333, 0.218], ["Ga", 0.3333, 0.6667, 0.218], ["Ga", 0.3333, 0.1667, 0.218], ["Ga", 0.5, 0.5, 0.218], ["Ga", 0.6667, 0.8333, 0.218], ["Ga", 0.5, 0.0, 0.218], ["Ga", 0.6667, 0.3333, 0.218], ["Ga", 0.8333, 0.6667, 0.218], ["Ga", 0.8333, 0.1667, 0.218], ["N", 0.1667, 0.6667, 0.2314], ["N", 0.3333, 1.0, 0.2314], ["N", 0.1667, 0.1667, 0.2314], ["N", 0.3333, 0.5, 0.2314], ["N", 0.5, 0.8333, 0.2314], ["N", 0.5, 0.3333, 0.2314], ["N", 0.6667, 0.6667, 0.2314], ["N", 0.8333, 1.0, 0.2314], ["N", 0.6667, 0.1667, 0.2314], ["N", 0.8333, 0.5, 0.2314], ["N", 0.0, 0.8333, 0.2314], ["N", 1.0, 0.3333, 0.2314], ["H", 0.3333, 1.0, 0.2528], ["H", 0.1667, 0.1667, 0.2528], ["H", 0.3333, 0.5, 0.2528], ["H", 0.5, 0.8333, 0.2528], ["H", 0.6667, 0.6667, 0.2528], ["H", 0.6667, 0.1667, 0.2528], ["H", 0.8333, 0.5, 0.2528], ["H", 0.0, 0.8333, 0.2528], ["H", 1.0, 0.3333, 0.2528], ["O", 0.2192, 0.4635, 0.8997], ["O", 0.4582, 0.564, 0.7475], ["N", 0.8385, 0.1776, 0.6307], ["O", 0.4017, 0.2156, 0.9593], ["Si", 0.7163, 0.3933, 0.6951], ["O", 0.8463, 0.5614, 0.9101], ["N", 0.3475, 0.1273, 0.6306], ["N", 0.124, 0.319, 0.9573], ["N", 0.7946, 0.1415, 0.8661], ["O", 0.1121, 0.0601, 0.7312], ["O", 0.5002, 0.0, 0.6258], ["Si", 0.1747, 0.3554, 0.6837], ["Si", 0.1665, 0.8316, 0.684], ["N", 0.9086, 0.0141, 0.7712], ["O", 0.0639, 0.8056, 0.7694], ["Si", 0.4625, 0.8711, 0.687], ["O", 0.662, 0.4028, 0.8596], ["Mg", 0.2326, 0.1979, 0.8202], ["O", 0.3136, 0.4086, 0.8127], ["Si", 0.1156, 0.4205, 0.7423], ["N", 0.8199, 0.1808, 0.9618], ["O", 0.0491, 0.5506, 0.8797], ["O", 0.7694, 0.1698, 0.7765], ["Si", 0.5561, 0.826, 0.7898], ["Si", 0.3891, 0.5524, 0.8313], ["Mg", 0.4253, 0.074, 0.9358], ["Si", 0.7721, 0.6183, 0.9313], ["Mg", 0.399, 0.7839, 0.8801], ["Si", 0.3504, 0.9773, 0.6389], ["Si", 0.1928, 0.8871, 0.8976], ["O", 0.4989, 0.8028, 0.6614], ["N", 0.5169, 0.5459, 0.8516], ["Mg", 0.9657, 0.2076, 0.8907], ["Mg", 0.0061, 0.5489, 0.7037], ["O", 0.4045, 0.2505, 0.8441], ["O", 0.6077, 0.0295, 0.6886], ["Si", 0.4036, 0.5875, 0.718], ["Si", 0.1449, 0.5806, 0.6453], ["N", 0.8185, 0.5683, 0.7017], ["O", 0.2935, 0.3086, 0.676], ["Si", 0.9874, 0.1715, 0.6412], ["Mg", 0.5079, 0.1265, 0.7055], ["O", 0.2863, 0.6449, 0.6254], ["O", 0.9635, 0.3748, 0.727], ["O", 0.4171, 0.9859, 0.7373], ["O", 0.1541, 0.5484, 0.7625], ["O", 0.0193, 0.0862, 0.9052], ["Si", 0.841, 0.3344, 0.6403], ["O", 0.627, 0.1896, 0.9253], ["Si", 0.0032, 0.8217, 0.8451], ["O", 0.0726, 0.9649, 0.8273], ["Mg", 0.8724, 0.5133, 0.8624], ["O", 0.8532, 0.7156, 0.6289], ["Mg", 0.6483, 0.9818, 0.6462], ["Mg", 0.9777, 0.9977, 0.6981], ["Si", 0.8392, 0.8506, 0.6408], ["N", 0.4935, 0.4731, 0.6363], ["O", 0.6421, 0.814, 0.9618], ["Mg", 0.4626, 0.1546, 0.8718], ["O", 0.596, 0.4464, 0.8071], ["O", 0.8035, 0.7902, 0.7349], ["Mg", 0.0626, 0.6219, 0.9185], ["O", 0.1316, 0.2823, 0.6255], ["Si", 0.8961, 0.257, 0.8411], ["Mg", 0.0211, 0.9259, 0.7899], ["Si", 0.1551, 0.4952, 0.8713], ["O", 0.2568, 0.7873, 0.9067], ["O", 0.7007, 0.8473, 0.6264], ["Si", 0.6189, 0.7989, 0.9283], ["Mg", 0.1891, 0.1152, 0.6534], ["Mg", 0.6857, 0.7821, 0.8424], ["N", 0.3467, 0.9329, 0.6758], ["Si", 0.654, 0.0038, 0.8793], ["O", 0.9421, 0.667, 0.8299], ["O", 0.7299, 0.7324, 0.919], ["N", 0.8259, 0.3552, 0.6747], ["Mg", 0.8061, 0.33, 0.7547], ["Mg", 0.4216, 0.5191, 0.8887], ["Si", 0.5439, 0.4115, 0.8405], ["Mg", 0.4667, 0.4924, 0.7829], ["N", 0.0438, 0.8346, 0.9168], ["O", 0.9289, 0.3189, 0.9161], ["Mg", 0.5312, 0.2981, 0.6387], ["Si", 0.7853, 0.9243, 0.744], ["O", 0.6816, 0.2823, 0.7218], ["Si", 0.4708, 0.3821, 0.9458], ["Mg", 0.7921, 0.483, 0.8078], ["Si", 0.4617, 0.8676, 0.7457], ["Mg", 0.9125, 0.8944, 0.8973], ["N", 0.0213, 0.201, 0.6769], ["O", 0.0418, 0.9906, 0.9626], ["O", 0.4904, 0.6671, 0.8053], ["N", 0.227, 0.4519, 0.7145], ["Mg", 0.9016, 0.61, 0.6565], ["Si", 0.4674, 0.4268, 0.6725], ["Mg", 0.2988, 0.4894, 0.9375], ["Si", 0.0817, 0.1311, 0.7583], ["O", 0.6044, 0.8424, 0.8705], ["Si", 0.816, 0.074, 0.7934], ["O", 0.3124, 0.0514, 0.9026], ["Si", 0.039, 0.8493, 0.9507], ["O", 0.8363, 0.0324, 0.7181], ["O", 0.821, 0.8398, 0.6742], ["Mg", 0.1394, 0.1624, 0.9356], ["N", 0.6922, 0.9249, 0.8107], ["O", 0.9334, 0.1779, 0.8165], ["N", 0.433, 0.48, 0.9657], ["O", 0.0547, 0.3368, 0.8576], ["O", 0.1345, 0.8507, 0.8657], ["N", 0.1021, 0.6696, 0.6687], ["O", 0.6495, 0.4635, 0.944], ["O", 0.5265, 0.006, 0.9618], ["N", 0.6711, 0.9692, 0.9168], ["Si", 0.6736, 0.0861, 0.9415], ["Mg", 0.0705, 0.6401, 0.781], ["Si", 0.9756, 0.326, 0.9487], ["O", 0.7073, 0.3334, 0.624], ["O", 0.5062, 0.0038, 0.8754], ["O", 0.1637, 0.8353, 0.965], ["O", 0.8646, 0.8083, 0.8608], ["N", 0.5502, 0.3339, 0.6812], ["N", 0.9791, 0.0131, 0.6311], ["O", 0.8746, 0.7055, 0.96], ["N", 0.9878, 0.4841, 0.6276], ["N", 0.6202, 0.8766, 0.7556], ["Mg", 0.2053, 0.9387, 0.7431], ["O", 0.4665, 0.6779, 0.9173], ["Mg", 0.8316, 0.1943, 0.701], ["O", 0.1968, 0.485, 0.6632], ["N", 0.4968, 0.5721, 0.6904], ["Mg", 0.9036, 0.6824, 0.742], ["O", 0.1192, 0.7793, 0.7166], ["O", 0.3983, 0.3673, 0.9158], ["Mg", 0.7875, 0.3748, 0.9262], ["O", 0.2118, 0.8486, 0.6247], ["N", 0.9866, 0.4847, 0.9573], ["O", 0.1024, 0.2849, 0.7582], ["O", 0.4088, 0.8233, 0.7791], ["Mg", 0.711, 0.6816, 0.7002], ["O", 0.8684, 0.5204, 0.7701], ["N", 0.3, 0.6044, 0.8524], ["O", 0.8666, 0.3803, 0.8313], ["N", 0.4141, 0.7591, 0.7161], ["O", 0.1122, 0.9426, 0.6772], ["Mg", 0.4255, 0.6164, 0.6496], ["O", 0.1833, 0.1225, 0.7821]]}, "structure_after_r2scan": {"lattice_angstrom": [[9.567, 5.524, 0.0], [-9.567, 5.524, 0.0], [0.0, 0.0, 47.652]], "sites_fractional": [["Ga", 0.9994, 0.4961, 0.5877], ["Ga", 0.1696, 0.832, 0.587], ["Ga", 0.0017, 0.0023, 0.59], ["Ga", 0.1645, 0.3268, 0.588], ["Ga", 0.3249, 0.661, 0.5875], ["Ga", 0.3316, 0.1539, 0.591], ["Ga", 0.4963, 0.4893, 0.5959], ["Ga", 0.6684, 0.8291, 0.5873], ["Ga", 0.5002, 0.9973, 0.5864], ["Ga", 0.6732, 0.3317, 0.5851], ["Ga", 0.8347, 0.6688, 0.589], ["Ga", 0.8335, 0.1636, 0.5886], ["N", 0.1621, 0.6627, 0.5737], ["N", 0.3356, 0.9967, 0.5733], ["N", 0.1704, 0.1616, 0.5754], ["N", 0.335, 0.4955, 0.5771], ["N", 0.4987, 0.8271, 0.5758], ["N", 0.4997, 0.3281, 0.5775], ["N", 0.6617, 0.6572, 0.5769], ["N", 0.8338, 0.9985, 0.5746], ["N", 0.6685, 0.162, 0.574], ["N", 0.8359, 0.5042, 0.5747], ["N", 0.0014, 0.8349, 0.5759], ["N", 0.9988, 0.3293, 0.5742], ["Ga", 0.1659, 0.6663, 0.5336], ["Ga", 0.3336, 0.0006, 0.5335], ["Ga", 0.1673, 0.1654, 0.5347], ["Ga", 0.3345, 0.4989, 0.5355], ["Ga", 0.4998, 0.8323, 0.5343], ["Ga", 0.4984, 0.3331, 0.5356], ["Ga", 0.6649, 0.6637, 0.5353], ["Ga", 0.8341, 0.0006, 0.5342], ["Ga", 0.6674, 0.1657, 0.5335], ["Ga", 0.8346, 0.5019, 0.5339], ["Ga", 0.0002, 0.8342, 0.5347], ["Ga", 1.0, 0.3328, 0.534], ["N", 0.0, 0.5, 0.5209], ["N", 0.1667, 0.8333, 0.5209], ["N", 0.0, 0.0, 0.5209], ["N", 0.1667, 0.3333, 0.5209], ["N", 0.3333, 0.6667, 0.5209], ["N", 0.3333, 0.1667, 0.5209], ["N", 0.5, 0.5, 0.5209], ["N", 0.6667, 0.8333, 0.5209], ["N", 0.5, 0.0, 0.5209], ["N", 0.6667, 0.3333, 0.5209], ["N", 0.8333, 0.6667, 0.5209], ["N", 0.8333, 0.1667, 0.5209], ["Ga", 0.0, 0.5, 0.4798], ["Ga", 0.1667, 0.8333, 0.4798], ["Ga", 0.0, 0.0, 0.4798], ["Ga", 0.1667, 0.3333, 0.4798], ["Ga", 0.3333, 0.6667, 0.4798], ["Ga", 0.3333, 0.1667, 0.4798], ["Ga", 0.5, 0.5, 0.4798], ["Ga", 0.6667, 0.8333, 0.4798], ["Ga", 0.5, 0.0, 0.4798], ["Ga", 0.6667, 0.3333, 0.4798], ["Ga", 0.8333, 0.6667, 0.4798], ["Ga", 0.8333, 0.1667, 0.4798], ["N", 0.1667, 0.6667, 0.4664], ["N", 0.3333, 1.0, 0.4664], ["N", 0.1667, 0.1667, 0.4664], ["N", 0.3333, 0.5, 0.4664], ["N", 0.5, 0.8333, 0.4664], ["N", 0.5, 0.3333, 0.4664], ["N", 0.6667, 0.6667, 0.4664], ["N", 0.8333, 1.0, 0.4664], ["N", 0.6667, 0.1667, 0.4664], ["N", 0.8333, 0.5, 0.4664], ["N", 0.0, 0.8333, 0.4664], ["N", 1.0, 0.3333, 0.4664], ["Ga", 0.1667, 0.6667, 0.4253], ["Ga", 0.3333, 1.0, 0.4253], ["Ga", 0.1667, 0.1667, 0.4253], ["Ga", 0.3333, 0.5, 0.4253], ["Ga", 0.5, 0.8333, 0.4253], ["Ga", 0.5, 0.3333, 0.4253], ["Ga", 0.6667, 0.6667, 0.4253], ["Ga", 0.8333, 1.0, 0.4253], ["Ga", 0.6667, 0.1667, 0.4253], ["Ga", 0.8333, 0.5, 0.4253], ["Ga", 0.0, 0.8333, 0.4253], ["Ga", 1.0, 0.3333, 0.4253], ["N", 0.0, 0.5, 0.4119], ["N", 0.1667, 0.8333, 0.4119], ["N", 0.0, 0.0, 0.4119], ["N", 0.1667, 0.3333, 0.4119], ["N", 0.3333, 0.6667, 0.4119], ["N", 0.3333, 0.1667, 0.4119], ["N", 0.5, 0.5, 0.4119], ["N", 0.6667, 0.8333, 0.4119], ["N", 0.5, 0.0, 0.4119], ["N", 0.6667, 0.3333, 0.4119], ["N", 0.8333, 0.6667, 0.4119], ["N", 0.8333, 0.1667, 0.4119], ["Ga", 0.0, 0.5, 0.3708], ["Ga", 0.1667, 0.8333, 0.3708], ["Ga", 0.0, 0.0, 0.3708], ["Ga", 0.1667, 0.3333, 0.3708], ["Ga", 0.3333, 0.6667, 0.3708], ["Ga", 0.3333, 0.1667, 0.3708], ["Ga", 0.5, 0.5, 0.3708], ["Ga", 0.6667, 0.8333, 0.3708], ["Ga", 0.5, 0.0, 0.3708], ["Ga", 0.6667, 0.3333, 0.3708], ["Ga", 0.8333, 0.6667, 0.3708], ["Ga", 0.8333, 0.1667, 0.3708], ["N", 0.1667, 0.6667, 0.3574], ["N", 0.3333, 1.0, 0.3574], ["N", 0.1667, 0.1667, 0.3574], ["N", 0.3333, 0.5, 0.3574], ["N", 0.5, 0.8333, 0.3574], ["N", 0.5, 0.3333, 0.3574], ["N", 0.6667, 0.6667, 0.3574], ["N", 0.8333, 1.0, 0.3574], ["N", 0.6667, 0.1667, 0.3574], ["N", 0.8333, 0.5, 0.3574], ["N", 0.0, 0.8333, 0.3574], ["N", 1.0, 0.3333, 0.3574], ["H", 0.3333, 1.0, 0.336], ["H", 0.1667, 0.1667, 0.336], ["H", 0.3333, 0.5, 0.336], ["H", 0.5, 0.8333, 0.336], ["H", 0.6667, 0.6667, 0.336], ["H", 0.6667, 0.1667, 0.336], ["H", 0.8333, 0.5, 0.336], ["H", 0.0, 0.8333, 0.336], ["H", 1.0, 0.3333, 0.336], ["Ga", 0.9965, 0.5009, 0.9954], ["Ga", 0.1688, 0.8399, 0.0022], ["Ga", 0.0015, 0.0057, 0.0], ["Ga", 0.1631, 0.3388, 0.9957], ["Ga", 0.3316, 0.667, 0.0072], ["Ga", 0.3419, 0.1781, 0.9975], ["Ga", 0.4933, 0.5046, 1.0], ["Ga", 0.667, 0.8348, 0.9998], ["Ga", 0.5024, 0.0025, 0.9996], ["Ga", 0.6676, 0.3363, 0.0066], ["Ga", 0.8337, 0.6712, 0.0005], ["Ga", 0.8328, 0.17, 0.9998], ["N", 0.1636, 0.6688, 0.0129], ["N", 0.3386, 0.0087, 0.0125], ["N", 0.1724, 0.1736, 0.0114], ["N", 0.3261, 0.4998, 0.0153], ["N", 0.5001, 0.8361, 0.014], ["N", 0.5021, 0.3393, 0.0143], ["N", 0.6666, 0.6682, 0.0132], ["N", 0.8327, 0.002, 0.0133], ["N", 0.6642, 0.1675, 0.0146], ["N", 0.8344, 0.5057, 0.0131], ["N", 0.9986, 0.8355, 0.0145], ["N", 0.9969, 0.3374, 0.0136], ["Ga", 0.164, 0.6656, 0.0546], ["Ga", 0.3349, 0.0026, 0.0539], ["Ga", 0.168, 0.1687, 0.053], ["Ga", 0.3313, 0.4976, 0.0553], ["Ga", 0.5015, 0.835, 0.0552], ["Ga", 0.4986, 0.3336, 0.055], ["Ga", 0.6667, 0.6666, 0.0542], ["Ga", 0.8339, 0.0007, 0.0541], ["Ga", 0.6671, 0.1657, 0.0553], ["Ga", 0.8358, 0.5023, 0.0547], ["Ga", 0.9992, 0.834, 0.0548], ["Ga", 0.0004, 0.3343, 0.0535], ["N", 0.0, 0.5, 0.0679], ["N", 0.1667, 0.8333, 0.0679], ["N", 0.0, 0.0, 0.0679], ["N", 0.1667, 0.3333, 0.0679], ["N", 0.3333, 0.6667, 0.0679], ["N", 0.3333, 0.1667, 0.0679], ["N", 0.5, 0.5, 0.0679], ["N", 0.6667, 0.8333, 0.0679], ["N", 0.5, 0.0, 0.0679], ["N", 0.6667, 0.3333, 0.0679], ["N", 0.8333, 0.6667, 0.0679], ["N", 0.8333, 0.1667, 0.0679], ["Ga", 0.0, 0.5, 0.109], ["Ga", 0.1667, 0.8333, 0.109], ["Ga", 0.0, 0.0, 0.109], ["Ga", 0.1667, 0.3333, 0.109], ["Ga", 0.3333, 0.6667, 0.109], ["Ga", 0.3333, 0.1667, 0.109], ["Ga", 0.5, 0.5, 0.109], ["Ga", 0.6667, 0.8333, 0.109], ["Ga", 0.5, 0.0, 0.109], ["Ga", 0.6667, 0.3333, 0.109], ["Ga", 0.8333, 0.6667, 0.109], ["Ga", 0.8333, 0.1667, 0.109], ["N", 0.1667, 0.6667, 0.1224], ["N", 0.3333, 1.0, 0.1224], ["N", 0.1667, 0.1667, 0.1224], ["N", 0.3333, 0.5, 0.1224], ["N", 0.5, 0.8333, 0.1224], ["N", 0.5, 0.3333, 0.1224], ["N", 0.6667, 0.6667, 0.1224], ["N", 0.8333, 1.0, 0.1224], ["N", 0.6667, 0.1667, 0.1224], ["N", 0.8333, 0.5, 0.1224], ["N", 0.0, 0.8333, 0.1224], ["N", 1.0, 0.3333, 0.1224], ["Ga", 0.1667, 0.6667, 0.1635], ["Ga", 0.3333, 1.0, 0.1635], ["Ga", 0.1667, 0.1667, 0.1635], ["Ga", 0.3333, 0.5, 0.1635], ["Ga", 0.5, 0.8333, 0.1635], ["Ga", 0.5, 0.3333, 0.1635], ["Ga", 0.6667, 0.6667, 0.1635], ["Ga", 0.8333, 1.0, 0.1635], ["Ga", 0.6667, 0.1667, 0.1635], ["Ga", 0.8333, 0.5, 0.1635], ["Ga", 0.0, 0.8333, 0.1635], ["Ga", 1.0, 0.3333, 0.1635], ["N", 0.0, 0.5, 0.1769], ["N", 0.1667, 0.8333, 0.1769], ["N", 0.0, 0.0, 0.1769], ["N", 0.1667, 0.3333, 0.1769], ["N", 0.3333, 0.6667, 0.1769], ["N", 0.3333, 0.1667, 0.1769], ["N", 0.5, 0.5, 0.1769], ["N", 0.6667, 0.8333, 0.1769], ["N", 0.5, 0.0, 0.1769], ["N", 0.6667, 0.3333, 0.1769], ["N", 0.8333, 0.6667, 0.1769], ["N", 0.8333, 0.1667, 0.1769], ["Ga", 0.0, 0.5, 0.218], ["Ga", 0.1667, 0.8333, 0.218], ["Ga", 0.0, 0.0, 0.218], ["Ga", 0.1667, 0.3333, 0.218], ["Ga", 0.3333, 0.6667, 0.218], ["Ga", 0.3333, 0.1667, 0.218], ["Ga", 0.5, 0.5, 0.218], ["Ga", 0.6667, 0.8333, 0.218], ["Ga", 0.5, 0.0, 0.218], ["Ga", 0.6667, 0.3333, 0.218], ["Ga", 0.8333, 0.6667, 0.218], ["Ga", 0.8333, 0.1667, 0.218], ["N", 0.1667, 0.6667, 0.2314], ["N", 0.3333, 1.0, 0.2314], ["N", 0.1667, 0.1667, 0.2314], ["N", 0.3333, 0.5, 0.2314], ["N", 0.5, 0.8333, 0.2314], ["N", 0.5, 0.3333, 0.2314], ["N", 0.6667, 0.6667, 0.2314], ["N", 0.8333, 1.0, 0.2314], ["N", 0.6667, 0.1667, 0.2314], ["N", 0.8333, 0.5, 0.2314], ["N", 0.0, 0.8333, 0.2314], ["N", 1.0, 0.3333, 0.2314], ["H", 0.3333, 1.0, 0.2528], ["H", 0.1667, 0.1667, 0.2528], ["H", 0.3333, 0.5, 0.2528], ["H", 0.5, 0.8333, 0.2528], ["H", 0.6667, 0.6667, 0.2528], ["H", 0.6667, 0.1667, 0.2528], ["H", 0.8333, 0.5, 0.2528], ["H", 0.0, 0.8333, 0.2528], ["H", 1.0, 0.3333, 0.2528], ["O", 0.2257, 0.4505, 0.8965], ["O", 0.45, 0.5518, 0.7472], ["N", 0.8345, 0.1723, 0.6304], ["O", 0.4136, 0.2139, 0.9589], ["Si", 0.7112, 0.3871, 0.6952], ["O", 0.84, 0.5602, 0.9084], ["N", 0.3427, 0.1216, 0.6304], ["N", 0.1253, 0.3449, 0.9582], ["N", 0.7939, 0.1367, 0.8671], ["O", 0.1049, 0.0514, 0.7322], ["O", 0.4978, 0.9971, 0.6258], ["Si", 0.1694, 0.348, 0.6836], ["Si", 0.1619, 0.8253, 0.6841], ["N", 0.8996, 0.0075, 0.7712], ["O", 0.0551, 0.7955, 0.7696], ["Si", 0.4566, 0.8643, 0.687], ["O", 0.6345, 0.3828, 0.8611], ["Mg", 0.1944, 0.1954, 0.822], ["O", 0.2975, 0.4064, 0.8139], ["Si", 0.1077, 0.412, 0.7418], ["N", 0.8167, 0.1837, 0.9614], ["O", 0.0502, 0.5507, 0.8806], ["O", 0.7625, 0.1633, 0.7767], ["Si", 0.5483, 0.8211, 0.7894], ["Si", 0.3807, 0.5553, 0.8308], ["Mg", 0.4165, 0.0626, 0.9343], ["Si", 0.7692, 0.6171, 0.9308], ["Mg", 0.3825, 0.7986, 0.8743], ["Si", 0.3467, 0.9721, 0.639], ["Si", 0.1816, 0.8937, 0.8967], ["O", 0.4923, 0.7972, 0.6611], ["N", 0.5114, 0.5514, 0.8509], ["Mg", 0.9727, 0.2152, 0.8911], ["Mg", 0.0044, 0.547, 0.7048], ["O", 0.3692, 0.2531, 0.8515], ["O", 0.6019, 0.0231, 0.6883], ["Si", 0.3964, 0.5788, 0.718], ["Si", 0.14, 0.5734, 0.6455], ["N", 0.8128, 0.5626, 0.7016], ["O", 0.289, 0.3023, 0.6756], ["Si", 0.9833, 0.1655, 0.641], ["Mg", 0.502, 0.1207, 0.7052], ["O", 0.2807, 0.6369, 0.6251], ["O", 0.9552, 0.3668, 0.7269], ["O", 0.4103, 0.9776, 0.7363], ["O", 0.1465, 0.5423, 0.7614], ["O", 0.0588, 0.1062, 0.8926], ["Si", 0.8369, 0.3292, 0.6404], ["O", 0.623, 0.1847, 0.9237], ["Si", 0.9812, 0.8152, 0.8464], ["O", 0.0466, 0.9553, 0.8278], ["Mg", 0.8616, 0.5062, 0.8641], ["O", 0.8501, 0.7108, 0.6287], ["Mg", 0.6443, 0.9764, 0.6468], ["Mg", 0.971, 0.9888, 0.6988], ["Si", 0.8362, 0.8458, 0.6407], ["N", 0.4883, 0.4661, 0.6361], ["O", 0.6426, 0.8179, 0.9628], ["Mg", 0.496, 0.1792, 0.8711], ["O", 0.5682, 0.4212, 0.809], ["O", 0.798, 0.7856, 0.7345], ["Mg", 0.0553, 0.627, 0.9184], ["O", 0.1254, 0.2764, 0.6247], ["Si", 0.8885, 0.2515, 0.8415], ["Mg", 0.0118, 0.9161, 0.7899], ["Si", 0.1538, 0.4948, 0.8705], ["O", 0.2556, 0.8035, 0.9059], ["O", 0.698, 0.8428, 0.6261], ["Si", 0.6149, 0.7966, 0.9297], ["Mg", 0.1851, 0.1094, 0.6541], ["Mg", 0.6777, 0.7833, 0.843], ["N", 0.3415, 0.9272, 0.6755], ["Si", 0.6499, 0.0005, 0.8798], ["O", 0.9149, 0.6575, 0.8322], ["O", 0.721, 0.7278, 0.9194], ["N", 0.8194, 0.3482, 0.6745], ["Mg", 0.7981, 0.3228, 0.7553], ["Mg", 0.4379, 0.5505, 0.8889], ["Si", 0.5207, 0.4055, 0.8426], ["Mg", 0.4454, 0.4769, 0.7832], ["N", 0.0351, 0.8403, 0.9165], ["O", 0.9275, 0.321, 0.916], ["Mg", 0.5276, 0.2921, 0.6388], ["Si", 0.7778, 0.9185, 0.744], ["O", 0.6765, 0.2751, 0.7216], ["Si", 0.472, 0.3755, 0.945], ["Mg", 0.7727, 0.472, 0.8088], ["Si", 0.4541, 0.8594, 0.7453], ["Mg", 0.917, 0.9161, 0.8976], ["N", 0.0183, 0.193, 0.6764], ["O", 0.9993, 0.9756, 0.9625], ["O", 0.4787, 0.6602, 0.8039], ["N", 0.2192, 0.4442, 0.7142], ["Mg", 0.8963, 0.6059, 0.6578], ["Si", 0.4624, 0.42, 0.6725], ["Mg", 0.2948, 0.4826, 0.9369], ["Si", 0.0733, 0.1235, 0.759], ["O", 0.5853, 0.8363, 0.8704], ["Si", 0.8087, 0.0681, 0.7938], ["O", 0.3053, 0.0616, 0.9005], ["Si", 0.0295, 0.8578, 0.9505], ["O", 0.8292, 0.0259, 0.7179], ["O", 0.8155, 0.8337, 0.674], ["Mg", 0.2557, 0.2118, 0.8922], ["N", 0.6824, 0.9198, 0.8107], ["O", 0.9278, 0.1737, 0.8167], ["N", 0.4326, 0.4738, 0.9642], ["O", 0.0506, 0.339, 0.8562], ["O", 0.1208, 0.8477, 0.8652], ["N", 0.0984, 0.6632, 0.6687], ["O", 0.6509, 0.4596, 0.9435], ["O", 0.5234, 0.004, 0.961], ["N", 0.673, 0.9668, 0.917], ["Si", 0.6718, 0.0853, 0.9411], ["Mg", 0.06, 0.6285, 0.7807], ["Si", 0.973, 0.3336, 0.9487], ["O", 0.7034, 0.3278, 0.6237], ["O", 0.5068, 0.0111, 0.8751], ["O", 0.1634, 0.8564, 0.9642], ["O", 0.8495, 0.8084, 0.8634], ["N", 0.5448, 0.3269, 0.6811], ["N", 0.9757, 0.0074, 0.6306], ["O", 0.8714, 0.7001, 0.9593], ["N", 0.9836, 0.4781, 0.6273], ["N", 0.6122, 0.8691, 0.7552], ["Mg", 0.1984, 0.9294, 0.7434], ["O", 0.4602, 0.676, 0.9203], ["Mg", 0.8217, 0.1879, 0.7019], ["O", 0.1918, 0.4766, 0.6627], ["N", 0.4897, 0.5651, 0.69], ["Mg", 0.892, 0.6734, 0.7425], ["O", 0.113, 0.7726, 0.7164], ["O", 0.4147, 0.3692, 0.9131], ["Mg", 0.7817, 0.3745, 0.9276], ["O", 0.2108, 0.8432, 0.6242], ["N", 0.9675, 0.4861, 0.9566], ["O", 0.0954, 0.2777, 0.7579], ["O", 0.4015, 0.8201, 0.7787], ["Mg", 0.7039, 0.6755, 0.7002], ["O", 0.8559, 0.5113, 0.771], ["N", 0.2916, 0.6117, 0.8508], ["O", 0.8496, 0.3704, 0.8327], ["N", 0.407, 0.7503, 0.7157], ["O", 0.1057, 0.9342, 0.6768], ["Mg", 0.4197, 0.6095, 0.6502], ["O", 0.1718, 0.1182, 0.7838]]}, "definitions": "The barrier for holes is the channel's valence edge less the insulator's, and that for electrons is the insulator's conduction edge less the channel's. By our own rule, the glass's valence edge passes over one filled level for every 20 anions, which in oxides usually puts it 0.2 to 0.7 eV under the highest, and with nitrogen can put it further. Its conduction edge passes over up to as many empty levels that are spread over fewer than ten atoms.", "run_times": ["r²SCAN and HSE06 on the channel's crystal (4 atoms): 11 s on 16 vCPUs (Intel Xeon).", "melt, quench and vibrations of the glass with PET-MAD, 6 runs (129 atoms): 1,989 to 4,084 s each on 4 vCPUs (AMD EPYC).", "r²SCAN relaxation of the glass in the DFT code, 6 runs (129 atoms): 101 to 520 s each on 16 vCPUs (AMD EPYC, Intel Xeon).", "levels of the glass in the DFT code, once with HSE06 and twice with dielectric-dependent PBE0, 6 runs (129 atoms): 189 to 385 s each on 16 vCPUs (AMD EPYC, Intel Xeon).", "melt and quench of the insulator on the channel with PET-MAD, 10 runs (314 atoms): 998 to 2,123 s each on 16 vCPUs (AMD EPYC, Intel Xeon).", "r²SCAN relaxation of the stack in the DFT code, 10 runs (404 atoms): 343 to 2,618 s each on 16 vCPUs (AMD EPYC, Intel Xeon)."]}